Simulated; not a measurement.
{"formula": "PbBrF", "space_group": "P4/nmm", "property": "the elastic constants, and the bulk, shear and Young's moduli", "method": {"name": "small strains, starting from the crystal as relaxed in rev-vdW-DF2", "program": "VASP 6.6.1", "run_in": "rev-vdW-DF2", "as_run": ["VASP strained the relaxed crystal, in rev-vdW-DF2."], "by_quantity": ["bulk modulus: rev-vdW-DF2, Hill's mean"], "in_general": "The cell is strained slightly along each independent direction, its atoms are relaxed, and the elastic constants are read from the stresses, in the ground state's own method and magnetic order. The moduli are Hill's means for a dense polycrystal at 0 K. They say how a perfect crystal gives at first, and nothing of when it yields or breaks. Our DFT code, VASP or ABINIT gives the forces and stresses, and our own scripts fit the constants to them. Outside our DFT code they also relax the atoms, and they correct VASP's stress for its cutoff."}, "notes": ["VASP strained the relaxed crystal, in rev-vdW-DF2."], "structure": {"origin_choice": 2, "cell": {"a": 4.194, "c": 7.614}, "sites": [["Pb", "2c", 0.25, 0.25, 0.1935], ["Br", "2c", 0.25, 0.25, 0.6475], ["F", "2a", 0.75, 0.25, 0]], "relaxed_in": "rev-vdW-DF2", "starting_structure": "a measured one from the Crystallography Open Database"}, "values": {"bulk_modulus_in_GPa": 45, "shear_modulus_in_GPa": 18, "Young's_modulus_in_GPa": 48}, "notes_on_the_results": {"notes": ["Elastic constants in GPa (atoms relaxed under strains of about 1%, x along a and y in the plane of a and b): C₁₁ = 76.1, C₁₂ = 40.5, C₁₃ = 36.7, C₃₃ = 45.0, C₄₄ = 20.0, C₆₆ = 29.7.", "A polycrystal, by Hill's mean: bulk modulus 45.0 GPa, shear modulus 18.0 GPa, Young's modulus 47.8 GPa, Poisson's ratio 0.32."]}, "run_times": {"this_calculation": ["The learned potential PET-OMat, finite-difference Hessian to precondition DFT's relaxation, 5 runs (6 atoms): 10 to 12 s each on 4 vCPUs (AMD EPYC), summing to 55 s.", "VASP, rev-vdW-DF2 relaxation in a fixed cell for the elastic constants, 5 runs (6 atoms, 128 k-points, 2 steps): 70 s to 1.9 min each on 16 vCPUs, summing to 7.6 min.", "Together these used 2.1 vCPU-hours."]}}